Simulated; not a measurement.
{"formula": "Mn4AuZnN2", "space_group": "Amm2", "property": "orbital make-up of the electronic states", "method": {"name": "r²SCAN, with Löwdin's projections of the states", "program": "our DFT code", "known_error": "In our tests on 61 crystals, our DFT code and VASP agreed within 0.05 eV on a centre and 1 point on a share nine times in ten, but another choice of orbitals often changes a share by 10 to 60% of itself, and typically moves a centre by 0.1 eV, or by 0.3 for an early metal's d and 0.7 for a metal's p."}, "notes": ["Our DFT code projects the states on free atoms' orbitals, made orthogonal by Löwdin's method, and our own script averages over energy, so counts and shares are approximate.", "A shell's centre is the mean energy of the middle 80% of its filled states, over all its element's atoms, and its marks are the means around their 10% and 90% points. Its count includes its share of the bonds, so a formally empty shell has one too.", "What a shell has below the lowest energy that is counted, as in the 2s bands of N, O and F, is left out, so its count can be short.", "In our tests against measurement (in arXiv:1505.05245 and arXiv:2007.11150), r²SCAN put the d states of Zn and Cd 1.6 to 3.2 eV too high.", "Energies are from the Fermi level, and states are counted down to −12 eV, or −17 for Zn 3d. A shell may have gaps between its marks, so its centre is a mean and needn't be a level. Weight in a distant band can pull a mark far out, and the centre too.", "Densities of states are of both spins, and are converged to about 5%, except beside narrow peaks and in dips. Those at the Fermi level are averaged over about 0.1 eV, so beside a steep edge they take in its tail.", "The rest of the states lies in shells that aren't named, such as most elements' outer s, or in no orbital, as between the atoms. Most metals' empty p shells aren't projected on, so their neighbours' counts and shares take in part of that weight.", "These states are calculated without spin–orbit coupling, which would split Au 5d.", "The remaining notes are on the crystal's structure and ground state.", "r²SCAN can give a metal moments that are too large, or that the real one lacks, and can choose the wrong order.", "r²SCAN's large moments on Mn made several metals' volumes over 5% too large in our tests."], "structure": {"cell": {"a": 13.317, "b": 3.02, "c": 4.915}, "sites": [["Mn", "4c", 0.1684, 0, 0], ["Mn", "4c", 0.3404, 0, 0.3298], ["Au", "2a", 0, 0, 0.3381], ["Zn", "2b", 0.5, 0, 0.9848], ["N", "4c", 0.2542, 0, 0.6612]], "relaxed_in": "r²SCAN", "starting_structure": "a calculated one from the Open Quantum Materials Database"}, "values": {"filled_shells": {"Mn 3d": {"electrons_per_atom": 5.5, "centre_eV": -3.22, "lower_mark_eV": -6.1, "upper_mark_eV": -1.1}, "Au 5d": {"electrons_per_atom": 9.7, "centre_eV": -4.9, "lower_mark_eV": -6.5, "upper_mark_eV": -2.8}, "Zn 3d": {"electrons_per_atom": 10.0, "centre_eV": -7.43, "lower_mark_eV": -7.8, "upper_mark_eV": -7.1}, "N 2p": {"electrons_per_atom": 4.4, "centre_eV": -5.4, "lower_mark_eV": -7.5, "upper_mark_eV": -1.6}}, "states_at_the_fermi_level_per_eV_per_atom": 0.24, "mean_states_per_eV_per_atom_in_ranges_from_the_fermi_level": {"−1.5 to 0 eV": 0.45, "−0.3 to 0 eV": 0.3, "0 to 0.3 eV": 0.25, "0 to 1.5 eV": 0.44}, "shares_at_the_fermi_level_percent": {"Mn 3d": 54, "N 2p": 9, "Au 5d": 4, "the rest": 33}, "states_at_the_fermi_level_per_eV_per_atom_of_its_element": {"Mn 3d": 0.26, "Au 5d": 0.083, "Zn 3d": 0.007, "N 2p": 0.085}}, "ground_state": {"method": "r²SCAN", "program": "our DFT code", "energy_above_hull_meV_per_atom": 64, "magnetic_order": "antiferromagnetic"}, "notes_on_the_results": {"notes": ["Within 1.5 eV of the Fermi level the density of states, per eV and atom and averaged over about 0.1 eV, is highest (1.07) at the upper end of that range. Within 1.5 eV of the Fermi level it is lowest (0.21) at +0.35 eV.", "The remaining notes are on the crystal's structure and ground state.", "The crystal's relaxation began in space group P-6m2 with 8 atoms in the primitive cell, and didn't keep that symmetry."]}, "run_times": {"this_property": ["Our DFT code, r²SCAN single point with density of states (16 atoms, 252 k-points, 1,540-point k-mesh for the density of states, spin-polarised): 3.6 min on 16 vCPUs (Intel Xeon)."]}}